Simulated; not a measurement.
{"formula": "CoSb3", "space_group": "Im-3", "property": "sound speeds, the Debye temperature, and rough estimates of the thermal conductivity", "method": {"name": "Christoffel's equation for sound, starting from the crystal as relaxed in PBE+D3", "program": "dft", "run_in": "PBE+D3", "by_quantity": ["Debye temperature, longitudinal speed of sound, transverse speed of sound: PBE+D3, from the elastic constants"], "in_general": "The elastic constants, from strained cells in the ground state's own method, give the speeds and the Debye temperature. Cahill's model gives the conductivity of a glass, and Slack's formula a rough one for the crystal, with no scattering calculated and the anharmonicity guessed from Poisson's ratio. In our test on 51 measured crystals, with r²SCAN's elastic constants, Slack's was typically off by a factor of 2.6, either way. The ground state's own program gives the stresses. Our own scripts fit the elastic constants to them, and apply the published formulas."}, "values": {"longitudinal_sound_speed_of_a_polycrystal_in_km/s": 4.79, "shear_sound_speed_of_a_polycrystal_in_km/s": 2.84, "Debye_mean_of_the_sound_speeds_in_km/s": 3.13, "highest_sound_speed_in_any_direction_in_km/s": 5.11, "lowest_sound_speed_in_any_direction_in_km/s": 2.61, "acoustic_impedance_of_a_polycrystal_in_MRayl": 37.0, "Debye_temperature_from_the_elastic_constants_in_K": 329, "least_lattice_thermal_conductivity_at_300_K_by_Cahill's_model_in_W/(m_K)": 0.67, "lattice_thermal_conductivity_at_300_K_by_Slack's_formula_in_W/(m_K)": 9.2}, "structure": {"cell": {"a": 9.002}, "sites": [["Co", "8c", 0.25, 0.25, 0.25], ["Sb", "24g", 0, 0.1591, 0.3336]], "relaxed_in": "PBE+D3", "starting_structure": "a measured one from the Crystallography Open Database"}, "notes_on_the_results": {"notes": ["Sound, from the elastic constants by the DFT code's PBE+D3: in a polycrystal 4.79 km/s lengthwise and 2.84 in shear, from a bulk modulus of 94.3 GPa, a shear modulus of 62.4 GPa and a density of 7.72 g/cm³. Its acoustic impedance is 37.0 MRayl.", "The three waves' speeds in km/s are 5.11, 2.61 and 2.61 along a. Over all directions they range from 2.61 to 5.11.", "Debye temperature: 329 K, from a mean speed of 3.13 km/s, which is over the single crystal's directions and weights the slowest waves most.", "Cahill's model gives 0.67 W/(m K) at 300 K for the conductivity that its lattice would have as a glass, which is roughly the least that it could have.", "Slack's formula gives 9.2 W/(m K) at 300 K, for 16 atoms in the primitive cell and a Grüneisen parameter of 1.40, which is only guessed from Poisson's ratio, 0.23. No scattering of phonons was calculated."]}, "run_times": {"this_calculation": ["PBE+D3 relaxation in a fixed cell for the elastic constants, 2 runs (16 atoms, 9×9×9 k-mesh): 2.0 min (5 steps) and 3.0 min (4 steps) on 16 vCPUs."]}}